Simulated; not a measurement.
{"formula": "La6Si2Bi", "space_group": "Immm", "property": "plasma frequency and Fermi velocity", "method": {"name": "r²SCAN", "program": "The DFT code and BoltzTraP2 26.3.1", "known_error": "In our tests on 28 metals, its plasma frequencies missed the measured ones by 13% in the median and were mostly too high, most of all in the magnets Fe and FeSn, at 1.7 and 2.6 times the measured."}, "notes": ["BoltzTraP2 interpolated the bands from 439 irreducible k-points. The sums over the Fermi surface are at 300 K, without spin–orbit coupling. The plasma frequency is Drude's, unscreened. All electrons are taken to have one mean free path λ, which isn't calculated. Correlations that make electrons heavier are left out.", "These are the figures of the magnetic order that is given, and can change much with that order."], "caution": "The crystal's structure or ground state is in some doubt; see the notes after the results.", "values": {"plasma_frequency_eV": 1.62, "rms_fermi_velocity_1e5_m_per_s": 2.15, "resistivity_times_mean_free_path_1e-16_ohm_m2": 43.3, "lowest_plasma_frequency_eV": 1.55, "highest_plasma_frequency_eV": 1.68, "resistivity_times_mean_free_path_along_best_axis_1e-16_ohm_m2": 40.4, "resistivity_times_mean_free_path_along_worst_axis_1e-16_ohm_m2": 45.8, "spin_polarisation_of_current_percent": 28}, "structure": {"cell": {"a": 9.891, "b": 10.285, "c": 11.105}, "sites": [["La", "8l", 0, 0.2888, 0.2387], ["La", "8m", 0.2071, 0, 0.1834], ["La", "8n", 0.2799, 0.3059, 0], ["Si", "4g", 0, 0.1177, 0], ["Si", "4i", 0, 0, 0.3909], ["Bi", "2b", 0, 0.5, 0.5], ["Bi", "2d", 0.5, 0, 0.5]], "relaxed_in": "r²SCAN", "starting_structure": "a calculated one from the Alexandria database"}, "ground_state": {"method": "r²SCAN", "program": "dft", "energy_above_hull_meV_per_atom": 47, "magnetic_order": "ferromagnetic", "kind_of_order_is_decided_in_this_method": false}, "notes_on_the_results": {"notes": ["The plasma frequency is 1.68 eV along b, 1.64 along c and 1.55 along a, with a root mean square of 1.62.", "The resistivity times λ is 40.4 × 10⁻¹⁶ Ω m² along b, 44.0 along c and 45.8 along a, with a harmonic mean of 43.3.", "The mean plasma frequency is 1.30 eV for the majority spin and 0.97 eV for the minority spin, which add in squares. In these sums the two spins have 0.44 and 0.24 states per eV and atom, with root-mean-square velocities of 2.13 and 2.19 × 10⁵ m/s. With one relaxation time, the current's spin polarisation is 28%, in favour of the majority spin.", "The remaining notes are on the crystal's structure and ground state.", "The magnetic order is undecided, since the lowest states are too close to rank with confidence. DFT often gives a metal weak moments that the real one lacks, so this one's may not be real."]}, "run_times": {"this_property": ["r²SCAN single point with band energies, 7 runs (18 atoms, 192 k-points, spin-polarised): from 94 s (bands at 27 k-points) to 3.8 min (bands at 320 k-points) on 16 vCPUs (AMD EPYC), summing to 19 min.", "BoltzTraP2, band interpolation and Boltzmann transport, 4 runs (18 atoms, 23 bands): from 3 s (27 irreducible k-points) to 7 s (439 irreducible k-points) on 4 vCPUs (AMD EPYC), summing to 20 s.", "Together these used 5.1 vCPU-hours."]}}